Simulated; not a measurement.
{"formula": "C18H10Cl2N2", "space_group": "P2_1/c", "property": "orbital make-up of the electronic states", "method": {"name": "r²SCAN+rVV10, with Löwdin's projections of the states", "program": "our DFT code", "known_error": "In our tests on 61 crystals, our DFT code and VASP agreed within 0.05 eV on a centre and 1 point on a share nine times in ten, but another choice of orbitals often changes a share by 10 to 60% of itself, and typically moves a centre by 0.1 eV, or by 0.3 for an early metal's d and 0.7 for a metal's p."}, "notes": ["Our DFT code projects the states on free atoms' orbitals, made orthogonal by Löwdin's method, and our own script averages over energy, so counts and shares are approximate.", "A shell's centre is the mean energy of the middle 80% of its filled states, over all its element's atoms, and its marks are the means around their 10% and 90% points. Its count includes its share of the bonds, so a formally empty shell has one too.", "Energies are from the valence-band top, and states are counted down to −12 eV. A shell may have gaps between its marks, so its centre is a mean and needn't be a level. Weight in a distant band can pull a mark far out, and the centre too.", "The shares of the highest filled and the lowest empty state are means over any states that are degenerate with them. Those within 0.3 eV can differ, since a flatter band nearby can outweigh that state.", "The rest of the states lies in shells that aren't named, such as most elements' outer s, or in no orbital, as between the atoms.", "The remaining notes are on the crystal's structure and ground state.", "In a crystal of molecules, the gap in r²SCAN+rVV10 was typically 35 to 45% narrower than by G₀W₀ in our tests."], "caution": "Some of these results are doubtful; see the notes after them.", "values": {"filled_shells": {"C 2p": {"electrons_per_atom": 2.7, "centre_eV": -5.47, "lower_mark_eV": -9.8, "upper_mark_eV": -1.4}, "H 1s": {"electrons_per_atom": 0.6, "centre_eV": -6.85, "lower_mark_eV": -10.3, "upper_mark_eV": -4.0}, "N 2p": {"electrons_per_atom": 3.6, "centre_eV": -6.53, "lower_mark_eV": -10.7, "upper_mark_eV": -1.2}, "Cl 3p": {"electrons_per_atom": 5.1, "centre_eV": -3.64, "lower_mark_eV": -6.9, "upper_mark_eV": -1.9}}, "shares_within_0.3_eV_of_the_valence_band_top_percent": {"C 2p": 63, "N 2p": 29, "Cl 3p": 6, "the rest": 1}, "shares_within_0.3_eV_of_the_conduction_band_bottom_percent": {"C 2p": 94, "N 2p": 1, "the rest": 5}, "shares_of_the_highest_filled_state_percent": {"C 2p": 59, "N 2p": 32, "Cl 3p": 7, "the rest": 1}, "shares_of_the_lowest_empty_state_percent": {"C 2p": 94, "N 2p": 1, "the rest": 5}}, "structure": {"cell": {"a": 14.649, "b": 5.768, "c": 7.663, "beta": 100.07}, "sites": [["C", "4e", 0.04, 0.2201, 0.463], ["C", "4e", 0.0503, 0.6594, 0.1105], ["C", "4e", 0.0907, 0.0574, 0.5753], ["C", "4e", 0.1846, 0.0542, 0.6709], ["C", "4e", 0.197, 0.6618, 0.2602], ["C", "4e", 0.2583, 0.2104, 0.6837], ["C", "4e", 0.2815, 0.7238, 0.3626], ["C", "4e", 0.3422, 0.1449, 0.7851], ["C", "4e", 0.3544, 0.5684, 0.3733], ["H", "4e", 0.0697, 0.1147, 0.9352], ["H", "4e", 0.1037, 0.5598, 0.7769], ["H", "4e", 0.2514, 0.1245, 0.115], ["H", "4e", 0.2913, 0.611, 0.9304], ["H", "4e", 0.4212, 0.6121, 0.4506], ["N", "4e", 0.116, 0.7125, 0.7207], ["Cl", "4e", 0.4361, 0.1664, 0.3057]], "relaxed_in": "r²SCAN+rVV10", "starting_structure": "a measured one from the Crystallography Open Database"}, "ground_state": {"method": "r²SCAN+rVV10", "program": "our DFT code", "energy_above_hull_meV_per_atom": 255, "magnetic_order": "none"}, "notes_on_the_results": {"notes": ["What a shell has below the lowest energy that is counted, as in the 2s bands of N, O and F, is left out, so its count can be short. That limit may run through a band here, so the marks and centres of H 1s and N 2p may depend on it."]}, "run_times": {"this_property": ["Our DFT code, r²SCAN+rVV10 single point with density of states (64 atoms, 60 k-points, 320-point k-mesh for the density of states): 96 s on 16 vCPUs (AMD EPYC)."]}}